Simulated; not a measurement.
{"formula": "Ba3LaY2Cu6O14", "space_group": "Fmm2", "property": "plasma frequency and Fermi velocity", "method": {"name": "r²SCAN", "program": "The DFT code and BoltzTraP2 26.3.1", "known_error": "In our tests on 28 metals, its plasma frequencies missed the measured ones by 13% in the median and were mostly too high, most of all in the magnets Fe and FeSn, at 1.7 and 2.6 times the measured."}, "notes": ["BoltzTraP2 interpolated the bands from 508 irreducible k-points. The sums over the Fermi surface are at 300 K, without spin–orbit coupling. The plasma frequency is Drude's, unscreened. All electrons are taken to have one mean free path λ, which isn't calculated. Correlations that make electrons heavier are left out.", "These are the figures of the magnetic order that is given, and can change much with that order.", "The remaining notes are on the crystal's structure and ground state.", "Without a U, r²SCAN can turn an insulating oxide or halide with moments into a metal.", "r²SCAN can give a metal moments that are too large, or that the real one lacks, and can choose the wrong order."], "caution": "Some of these results are doubtful; see the notes after them.", "structure": {"cell": {"a": 7.59, "b": 7.774, "c": 23.105}, "sites": [["Ba", "4a", 0, 0, 0], ["Ba", "4a", 0, 0, 0.1852], ["Ba", "4a", 0, 0, 0.5023], ["La", "4a", 0, 0, 0.6845], ["Y", "4a", 0, 0, 0.3444], ["Y", "4a", 0, 0, 0.8415], ["Cu", "8b", 0.25, 0.25, 0.0947], ["Cu", "8b", 0.25, 0.25, 0.2704], ["Cu", "8b", 0.25, 0.25, 0.4128], ["O", "8b", 0.25, 0.25, 0.0149], ["O", "8b", 0.25, 0.25, 0.1748], ["O", "8c", 0, 0.2186, 0.7725], ["O", "8c", 0, 0.2435, 0.3997], ["O", "8d", 0.2166, 0, 0.6004], ["O", "8d", 0.2693, 0, 0.7801], ["O", "8d", 0.2419, 0, 0.9045]], "relaxed_in": "r²SCAN", "starting_structure": "a calculated one from the Materials Project"}, "values": {"plasma_frequency_eV": 1.74, "rms_fermi_velocity_1e5_m_per_s": 5.14, "resistivity_times_mean_free_path_1e-16_ohm_m2": 84.1, "lowest_plasma_frequency_eV": 0.19, "highest_plasma_frequency_eV": 3.0, "resistivity_times_mean_free_path_along_best_axis_1e-16_ohm_m2": 28.4, "resistivity_times_mean_free_path_along_worst_axis_1e-16_ohm_m2": null}, "ground_state": {"method": "r²SCAN", "program": "dft", "energy_above_hull_meV_per_atom": 13, "magnetic_order": "antiferromagnetic"}, "notes_on_the_results": {"notes": ["The plasma frequency is 3.00 eV along b, 0.26 along a and 0.19 along c, with a root mean square of 1.74. On their own k-mesh, these sums have 0.058 states per eV and atom at the Fermi level.", "The resistivity times λ is 28.4 × 10⁻¹⁶ Ω m² along b, 3300 along a and 6500 along c, with a harmonic mean of 84.1. A product of over 999 isn't given as a value, since it is only rough, and the k-mesh's noise can make it far too low.", "A plasma frequency under 0.2 eV may be mostly the k-mesh's noise.", "Its free electrons move almost only along one direction. Such a metal often opens a gap by a Peierls distortion, which needs a larger cell or less symmetry than the relaxation allows."]}, "run_times": {"this_property": ["r²SCAN single point with band energies, 6 runs (26 atoms, 243 k-points, spin-polarised): from 2.1 min (bands at 82 k-points) to 4.5 min (bands at 320 k-points) on 16 vCPUs (AMD EPYC), summing to 21 min.", "BoltzTraP2, band interpolation and Boltzmann transport, 3 runs (26 atoms, 10 bands): from 3 s (82 irreducible k-points) to 5 s (508 irreducible k-points) on 4 vCPUs (AMD EPYC), summing to 11 s.", "Together these used 5.6 vCPU-hours."]}}